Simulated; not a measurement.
{"material": "amorphous Y₅₂La₄₈ oxide", "family": "amorphous high-κ oxides", "design": {"base": "Y", "second": "La", "second_percent": 48, "third": null, "third_percent": 0, "fourth": null, "fourth_percent": 0, "nitrogen": 0}, "nominal_atomic_percent": {"La": 19.2, "O": 60.0, "Y": 20.8}, "method": "One cell of this glass, which learned potentials quenched from the melt and DFT then relaxed. One cell's values scatter about the glass's. Springs kept the hot anions from pairing. So fast a quench leaves more disorder than a real glass has, and the composition may really crystallise or unmix. VASP then calculated the cells in r²SCAN+rVV10 at one k-point, without spin. A cell counts as relaxed if no force is over 0.15 eV/Å. A learned potential proposes how the ions follow a strain or a field, and directions in which it slides are pinned. That can leave one cell's modulus a fifth too high. The moduli are Voigt's averages, an upper bound. Neighbours are counted within 1.32 times the cation's usual distance to its three nearest anions, and their means are over the cations. The mean bond length averages each kind of bond's median. The formation energy is from the elements' crystals and molecules, whose runs had their own cutoff and k-meshes, with no correction. The electrons' responses are plain r²SCAN's. The spectrum is of independent electrons on a finer mesh, with the empty bands raised by HSE06's shift. Tauc's line is fitted where α is 30,000 to 200,000 per cm, and no gap is given where it ends well below the cells' lowest transitions. The index is at 633 nm, from ε∞ in a finite field, with that spectrum's dispersion.", "check_against_measurements": {"summary": "Against measurements on dense films and bulk glasses of oxides and oxynitrides, this method's mean error, and its root-mean-square error in a change, were: density 1% low and 5% (45 cases); Young's modulus 18% low and 21% (29 cases); index 1% high and 3% (34 cases); dielectric constant κ 3% low and 37% (76 cases); Tauc gap 13% low and 23% (31 cases, and 1 with no value). Over amorphous materials of all sorts, they were 1% high and 2% for 50 bond lengths, and 1% high and 13% for 53 coordination numbers. No formation energy or thermal conductivity was compared.", "properties": {"density": {"bar": "met", "least_change_taken_as_resolved": "12%"}, "Young's modulus": {"bar": "missed, with an error in a change of 21% (23% among films), against a bar of 11% and 64% for predicting no change", "least_change_taken_as_resolved": "26%"}, "refractive index": {"bar": "missed, with an error in a change of 4.1% among films, against a bar of 3.5% and 19% for predicting no change", "least_change_taken_as_resolved": "7%"}, "dielectric constant κ": {"bar": "missed, with an error in a change of 37% (45% among films), against a bar of 15% and 90% for predicting no change", "least_change_taken_as_resolved": "57%"}, "Tauc gap": {"bar": "missed, with an error in a change of 23%, against a bar of 9% and 39% for predicting no change", "least_change_taken_as_resolved": "26%"}, "mean bond length": {"bar": "missed, with an error in a change of 2.7% among films, against a bar of 2% and 22% for predicting no change", "least_change_taken_as_resolved": "4%"}, "mean coordination number": {"bar": "missed, with an error in a change of 13% (15% among films), against a bar of 10% and 69% for predicting no change", "least_change_taken_as_resolved": "17%"}}}, "known_limit": "In the comparison with measurements, five of nine films with much La or Zr had a calculated κ of 1.6 to 1.8 times the measured one, though two of LaLuO₃ had a third too little. So a rise in κ that comes from adding either may not be real.", "atoms_in_the_cell": {"La": 19, "O": 60, "Y": 21}, "density_g_per_cm3": 5.785, "youngs_modulus_gpa": 95.891, "mean_coordination": 6.2, "mean_bond_length_angstrom": 2.379, "formation_energy_ev_per_atom": -3.731, "static_dielectric_constant": 24.004, "refractive_index": 2.054, "tauc_gap_ev": 5.163, "bulk_modulus_gpa": 85.833, "shear_modulus_gpa": 36.494, "electronic_dielectric_constant": 4.09, "hse06_gap_between_levels_at_gamma_ev": 4.979, "failures": [], "structure_from_the_learned_potential": {"cubic_cell_side_angstrom": 11.619, "positions_angstrom": {"La": [[9.131, 0.529, 0.049], [6.112, 0.064, 5.793], [9.489, 3.99, 9.477], [9.705, 0.084, 4.137], [4.629, 11.457, 10.532], [8.022, 3.504, 1.561], [0.921, 11.185, 9.603], [3.108, 8.231, 0.045], [5.318, 3.406, 11.163], [3.161, 5.869, 5.754], [11.328, 3.126, 3.259], [11.326, 9.425, 1.981], [1.43, 6.494, 2.903], [8.215, 3.93, 5.616], [4.812, 3.107, 4.743], [0.684, 2.954, 11.174], [5.476, 6.102, 2.415], [3.376, 9.044, 7.823], [6.302, 7.753, 5.37]], "O": [[3.76, 4.079, 7.474], [0.395, 11.516, 3.201], [5.208, 3.581, 2.049], [1.451, 2.348, 1.845], [0.515, 5.111, 10.071], [10.764, 7.178, 1.999], [4.507, 7.057, 7.035], [10.861, 7.439, 7.079], [8.434, 6.462, 5.696], [0.157, 0.683, 11.585], [6.814, 5.305, 0.428], [6.341, 1.578, 3.885], [4.937, 5.309, 9.823], [5.826, 5.13, 5.395], [7.682, 4.412, 8.167], [9.387, 1.744, 8.305], [6.474, 2.416, 6.513], [7.455, 8.723, 10.876], [1.339, 7.284, 5.12], [2.343, 9.994, 5.506], [0.02, 8.188, 11.108], [0.95, 2.477, 5.235], [11.15, 5.302, 4.07], [1.011, 9.261, 8.128], [10.277, 4.26, 7.183], [7.66, 2.517, 10.73], [1.089, 1.942, 8.667], [11.17, 11.466, 6.343], [7.367, 7.662, 3.081], [0.805, 4.814, 1.403], [9.972, 3.98, 0.176], [8.268, 11.027, 5.734], [10.103, 10.881, 9.838], [2.902, 3.629, 10.976], [3.739, 1.304, 5.908], [7.095, 11.473, 8.384], [8.831, 9.02, 8.297], [3.347, 6.1, 1.356], [10.449, 9.051, 4.132], [3.291, 0.049, 3.217], [2.569, 7.309, 9.64], [3.966, 1.253, 0.668], [4.774, 9.135, 9.824], [9.251, 9.974, 1.001], [9.428, 1.608, 2.102], [1.549, 5.809, 7.549], [4.358, 7.434, 4.132], [5.573, 9.566, 6.717], [2.987, 4.557, 3.779], [9.731, 6.559, 9.843], [5.666, 10.167, 3.294], [2.06, 8.817, 2.218], [8.452, 4.742, 3.326], [9.775, 2.244, 5.033], [6.787, 7.11, 8.465], [5.363, 7.942, 0.881], [3.167, 11.398, 8.654], [2.52, 10.55, 11.35], [5.016, 1.928, 9.338], [6.614, 11.389, 0.692]], "Y": [[6.247, 6.899, 10.705], [10.982, 5.987, 0.185], [3.262, 1.915, 7.94], [8.851, 6.866, 7.805], [0.45, 7.281, 9.007], [1.867, 0.477, 4.886], [6.663, 9.334, 8.694], [5.686, 5.25, 7.736], [2.972, 3.886, 1.672], [9.559, 8.88, 10.504], [9.336, 6.827, 3.66], [7.014, 9.313, 1.496], [3.544, 9.44, 3.725], [5.327, 0.548, 2.307], [11.561, 5.66, 6.147], [11.166, 2.153, 6.881], [2.73, 5.136, 9.313], [7.115, 2.005, 8.553], [9.292, 11.134, 7.728], [1.955, 0.307, 1.438], [0.266, 9.115, 5.915]]}}, "structure_relaxed_by_dft": {"cubic_cell_side_angstrom": 11.62, "positions_angstrom": {"La": [[9.181, 0.545, 0.019], [6.11, 0.054, 5.775], [9.498, 3.994, 9.481], [9.692, 0.09, 4.119], [4.631, 11.458, 10.544], [8.024, 3.5, 1.569], [0.921, 11.187, 9.585], [3.098, 8.23, 0.046], [5.316, 3.408, 11.156], [3.163, 5.88, 5.757], [11.341, 3.123, 3.261], [11.324, 9.424, 1.98], [1.441, 6.506, 2.903], [8.233, 3.933, 5.607], [4.817, 3.106, 4.757], [0.69, 2.958, 11.175], [5.49, 6.102, 2.417], [3.379, 9.05, 7.832], [6.299, 7.748, 5.376]], "O": [[3.758, 4.073, 7.454], [0.39, 11.528, 3.209], [5.214, 3.537, 2.05], [1.443, 2.347, 1.829], [0.512, 5.11, 10.074], [10.766, 7.173, 2.0], [4.505, 7.047, 7.053], [10.862, 7.434, 7.084], [8.431, 6.472, 5.698], [0.141, 0.669, 11.582], [6.787, 5.316, 0.425], [6.366, 1.585, 3.896], [4.937, 5.302, 9.815], [5.821, 5.142, 5.381], [7.689, 4.42, 8.184], [9.395, 1.733, 8.3], [6.472, 2.446, 6.529], [7.461, 8.718, 10.882], [1.323, 7.271, 5.124], [2.342, 9.985, 5.497], [0.023, 8.187, 11.122], [0.957, 2.469, 5.238], [11.13, 5.288, 4.077], [1.009, 9.26, 8.128], [10.281, 4.264, 7.186], [7.67, 2.512, 10.732], [1.097, 1.937, 8.666], [11.186, 11.466, 6.365], [7.368, 7.681, 3.086], [0.815, 4.816, 1.404], [9.988, 3.97, 0.19], [8.273, 11.018, 5.734], [10.107, 10.866, 9.828], [2.901, 3.632, 10.972], [3.755, 1.284, 5.903], [7.103, 11.469, 8.387], [8.832, 9.012, 8.301], [3.357, 6.095, 1.346], [10.459, 9.047, 4.135], [3.289, 0.061, 3.214], [2.569, 7.301, 9.651], [3.941, 1.252, 0.665], [4.789, 9.119, 9.832], [9.244, 9.999, 1.001], [9.42, 1.598, 2.101], [1.546, 5.824, 7.557], [4.343, 7.442, 4.122], [5.576, 9.563, 6.716], [2.969, 4.554, 3.779], [9.734, 6.555, 9.847], [5.677, 10.214, 3.333], [2.054, 8.836, 2.22], [8.423, 4.759, 3.324], [9.792, 2.245, 5.037], [6.786, 7.109, 8.45], [5.354, 7.97, 0.899], [3.176, 11.397, 8.641], [2.515, 10.549, 11.349], [5.028, 1.928, 9.335], [6.559, 11.39, 0.693]], "Y": [[6.214, 6.92, 10.701], [10.989, 5.985, 0.189], [3.271, 1.909, 7.938], [8.854, 6.857, 7.811], [0.455, 7.279, 9.011], [1.865, 0.468, 4.887], [6.67, 9.329, 8.692], [5.69, 5.233, 7.732], [2.972, 3.884, 1.678], [9.56, 8.876, 10.509], [9.336, 6.842, 3.665], [7.014, 9.335, 1.505], [3.558, 9.455, 3.723], [5.321, 0.591, 2.309], [11.569, 5.663, 6.144], [11.171, 2.153, 6.883], [2.73, 5.134, 9.305], [7.125, 1.998, 8.558], [9.293, 11.124, 7.719], [1.947, 0.305, 1.434], [0.263, 9.117, 5.921]]}}, "run_times": ["melt and quench on the learned potential PET-MAD-S 1.6 (with VASP's single points, to correct its pressure), 5 runs (100 atoms): 6,234 to 11,310 s each on 4 vCPUs (AMD EPYC).", "r²SCAN+rVV10 relaxation in VASP, 5 runs (100 atoms): 369 to 3,017 s each on 16 vCPUs (AMD EPYC, Intel Xeon).", "r²SCAN response to a field in VASP, 3 runs (100 atoms): 2,576 to 6,967 s each on 16 vCPUs (AMD EPYC, Intel Xeon).", "r²SCAN+rVV10 force constants in VASP, 3 runs (100 atoms): 806 to 1,224 s each on 16 vCPUs (AMD EPYC).", "r²SCAN+rVV10 elastic constants in VASP, 5 runs (100 atoms): 1,011 to 5,429 s each on 16 vCPUs (AMD EPYC, Intel Xeon).", "HSE06 levels in VASP, 3 runs (100 atoms): 414 to 664 s each on 16 vCPUs (AMD EPYC, Intel Xeon).", "r²SCAN optical spectrum in VASP, 3 runs (100 atoms): 1,437 to 1,788 s each on 16 vCPUs (AMD EPYC, Intel Xeon).", "melt and quench on the learned potential PET-MAD-S 1.6 (with VASP's single points, to correct its pressure), with no result as it passed its time limit: 39,604 s on 4 vCPUs (AMD EPYC)."]}